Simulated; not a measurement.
{"step": "Ni(PF3)3* → Ni(PF3)2* + PF3*", "face": "NiSi₂(111)", "about": "Part of a network of reactions for the thermal atomic layer deposition of NiSi2 on itself. The slab was cut from the crystal at rev-vdW-DF2's lattice (a = 5.437 Å), and is 10.9 Å thick, with its lowest 50% of atoms held and Si outermost. In rev-vdW-DF2 it had the lowest surface energy of 18 endings of 9 low-index faces that aren't polar, each in its smallest cell, at chemical potentials midway between those of the film's equilibria with its two neighbouring solids. In rev-vdW-DF2's tests of this slab with Cl, CO and an adatom, a finer k-mesh than the energies' moved an energy of adsorption by up to 0.02 eV (2.5%), a wider cell (where the site was the same) by 0.009 eV (1.1%), and more held layers by 0.01 eV (1.2%), where the percentages are of those energies' mean size.", "method": "Plane-wave PAW DFT in our DFT code. rev-vdW-DF2 made the structures and vibrations, from starts that learned potentials proposed, and r²SCAN+rVV10, optB88-vdW and RPBE are single points on those structures. optB88-vdW is close kin to rev-vdW-DF2, so their agreement shows little, and RPBE has no dispersion, so it binds large fragments too weakly. A star marks what is adsorbed. Each fragment is alone in its cell on a clean face, where a film that grows is crowded and rough. Energies are electronic, with no zero-point energy unless they say so. The slab is Ni48Si96, with its lowest 72 atoms held, in a cell of 1.54 nm² by 27.5 Å, with a dipole correction. Its k-mesh is 2×2 shifted for structures and 2×2 shifted for energies, which are extrapolated from a Gaussian smearing of 0.2 eV. Each energy had a search for lower electronic states. rev-vdW-DF2's also tested for a magnet, and the other methods have spin only where it found one. Wavenumbers are with the slab held still, so by the reduced mass the stretch of a bond to one of its atoms is too low, by up to about half where that atom is much the lighter. Reactants and products are each at their lowest found, and apart, from runs that aren't among those timed here. Atoms count as bonded within 1.22 times the sum of their covalent radii plus 0.1 Å, and hollows of different stacking aren't told apart.", "search": "The learned potential PET-MAD began 18 scans and 40 guesses with the bonds half made, and refined the lowest, which it also tried at 24 other places. Another learned potential climbed from 32 copies of the lowest tops. DFT tried 3 of the lowest paths, and a lower one may exist. Moves between sites and conformers are taken to be faster than the step. One calculator jumped between all these structures, which is the likely cause of any warning on its trajectory's energy.", "known_errors": ["Against 15 barriers of small molecules on Ru, Rh, Ir and NiAl, derived from measurements (three are those of functionals that match molecular beams, one of them RPBE), the mean absolute error was 0.41 eV (46% of the mean size) in rev-vdW-DF2, 0.50 (55%) in r²SCAN+rVV10, 0.35 (39%) in optB88-vdW and 0.16 (18%) in RPBE. On average rev-vdW-DF2 put the 7 from the gas 0.56 eV (77%) too low, the 5 splittings on the surface 0.29 eV (31%) too low and the 3 recombinations 0.28 eV (22%) too high. In rev-vdW-DF2, 29 differences between them of over 0.2 eV (0.87 on average) were 58% off, and 86% had the right sign. So rev-vdW-DF2 missed our pass mark (0.2 eV and 25%, with differences under 50% off and 85% right in sign). RPBE met it. Trends between faces are barely tested. No measured case had a halogen, a precursor or a large ligand, or was on Mo or a silicide.", "In all 26 whole reactions that were checked against tabulated enthalpies (of metal halides, carbonyls and RuO₄), all four methods put the way from the gaseous precursor to the film too far uphill, by a mean 1.6 to 1.9 eV a molecule (47% to 57% of the mean size). Their spread doesn't show this error, and how it's shared among the steps is unknown.", "A random 162 steps were searched again on PET-MAD alone, about three times as hard and from another seed. In rev-vdW-DF2 its top was over 0.1 eV lower (about 14% of a typical barrier) in 24, and that much higher in 11. Only 10 of the lower ones were converged saddles that lead to the products, and those were at most 0.5 eV lower.", "As a test of the program alone, VASP made r²SCAN+rVV10 single points on the same structures for 1099 steps of smaller fragments without spin. Its barriers differed from our DFT code's by a mean 0.004 eV (0.6% of their mean size), and by at most 0.03."], "outcome": "The top is a saddle that was converged on DFT's forces, with a negative curvature along its mode. DFT relaxations from its two sides gave the structures before and after it. Those could stop at 0.05 eV/Å, so either may be a shelf and no true minimum.", "top_above_the_reactants_eV": {"rev-vdW-DF2": 0.12, "r²SCAN+rVV10": 0.14, "optB88-vdW": 0.11, "RPBE": 0.19, "range": "0.08 eV, 57% of their mean size (0.03 eV without RPBE)"}, "reaction_energy_eV": {"rev-vdW-DF2": -0.01, "r²SCAN+rVV10": 0.16, "optB88-vdW": -0.01, "RPBE": -0.19, "range": "0.35 eV, of values near zero (0.17 eV without RPBE)", "signs": "differ, but only by RPBE's"}, "rates": {"about": "By transition-state theory, at kT/h over the highest in free energy of the top and the two sides, with no tunnelling, diffusion or count of equivalent paths. Where two fragments meet, a constant is per site, and is to be multiplied by both coverages. The adsorbate's atoms vibrate harmonically on a rigid slab, with imaginary modes and those under 50 cm⁻¹ raised to that, which understates the entropy of what is loosely bound.", "°C": [200, 300, 400], "forward": {"rev-vdW-DF2_zero_point_change_to_the_top_eV": -0.02, "rev-vdW-DF2_prefactor_over_the_top_at_300_°C_per_s": "2.5e+12", "log10_rate_constant_per_s": {"rev-vdW-DF2": [11.3, 11.5, 11.7], "r²SCAN+rVV10": [11.2, 11.4, 11.6], "optB88-vdW": [11.4, 11.6, 11.8], "RPBE": [10.6, 10.9, 11.1], "range": [0.8, 0.7, 0.7], "range_without_RPBE": [0.2, 0.2, 0.2]}}, "backward": {"rev-vdW-DF2_zero_point_change_to_the_top_eV": 0.0, "rev-vdW-DF2_prefactor_over_the_top_at_300_°C_per_s": "3.3e+11", "log10_rate_constant_per_s": {"rev-vdW-DF2": [10.1, 10.4, 10.5], "r²SCAN+rVV10": [11.8, 11.7, 11.7], "optB88-vdW": [10.2, 10.4, 10.6], "RPBE": [7.5, 8.2, 8.7], "range": [4.3, 3.5, 3.0], "range_without_RPBE": [1.7, 1.3, 1.2]}}}, "in_rev-vdW-DF2": {"apart": {"Ni(PF3)3*": "Ni to 1 Ni and 1 Si", "Ni(PF3)2*": "Ni to 1 Ni and 3 Si", "PF3*": "no bond to the slab"}, "along_the_path": {"before": {"eV_against_the_top_on_the_structures_mesh": -0.01, "parting_Ni1–P3_Å": 2.42, "bonded": "Ni to 1 Ni and 2 Si; P to 1 Si"}, "top": {"eV_against_the_top_on_the_structures_mesh": 0.0, "parting_Ni1–P3_Å": 2.72, "bonded": "Ni to 1 Ni and 2 Si; P to 1 Si"}, "after": {"eV_against_the_top_on_the_structures_mesh": -0.1, "parting_Ni1–P3_Å": 3.65, "bonded": "Ni to 1 Ni and 3 Si"}}, "at_the_top": {"bonds_to_the_slab_Å": {"Ni1–Si(s)": [2.51, 2.53], "Ni1–Ni(s)": [2.57], "P3–Si(s)": [2.64]}, "own_bonds_Å": {"Ni1–P3": 2.72, "F2–P3": 1.64, "P3–F4": 1.6, "P3–F5": 1.6, "Ni1–P7": 2.12, "F6–P7": 1.58, "P7–F8": 1.57, "P7–F9": 1.58, "Ni1–P11": 2.12, "F10–P11": 1.58, "P11–F12": 1.58, "P11–F13": 1.57}, "bader_charge_e": -0.28, "bader_charges_e": {"Ni1": 0.01, "F2": -0.79, "P3": 2.13, "F4": -0.8, "F5": -0.8, "F6": -0.81, "P7": 2.37, "F8": -0.78, "F9": -0.8, "F10": -0.81, "P11": 2.37, "F12": -0.8, "F13": -0.78}, "work_function_eV": {"clean": 4.74, "with_it": 5.17}, "d_band_centre_of_the_bonded_atoms_when_clean_eV": -2.66, "largest_move_of_a_slab_atom_Å": 0.12, "wavenumbers_cm-1": "8 25 32 37 47 49 53 67 76 78 87 94 132 160 167 167 173 199 208 267 289 296 335 349 352 360 375 459 478 488 643 736 775 794 808 818 823 827 864", "structure_Å": "Ni1 0.00 0.00 1.66; F2 1.03 1.61 3.89; P3 1.35 2.24 2.40; F4 0.74 3.66 2.84; F5 2.90 2.40 2.78; F6 1.31 -2.80 2.59; P7 1.17 -1.26 2.91; F8 0.73 -1.42 4.41; F9 2.69 -0.93 3.17; F10 -3.07 -0.17 2.64; P11 -1.65 0.47 2.91; F12 -2.10 1.97 3.11; F13 -1.55 0.08 4.43; Ni(s) -0.25 -0.46 -0.85; Si(s) -1.27 1.43 0.03; Si(s) 1.89 -0.40 0.04; Si(s) 1.93 3.32 0.06"}}, "notes": ["Whatever has over nine atoms other than H is in a wider cell than the rest. Each energy is taken against its own cell's clean slab."], "doubts": ["Some of these results are doubtful; see the notes after them."], "notes_on_the_results": {"doubts": ["On a rigid slab the saddle has no imaginary mode, so its lowest one is left out of the rates."]}, "run_times": ["a search for a fragment's poses with the learned potential PET-MAD (157 atoms): 1,724 s on 16 vCPUs (AMD EPYC).", "a search for a step's saddles with the learned potential PET-MAD (157 atoms): 3,745 s on 16 vCPUs (AMD EPYC).", "rev-vdW-DF2 search for a saddle and its ends in our DFT code, with the learned potential PET-MAD choosing the steps, 2 runs (157 atoms): 1,039 to 1,099 s each on 16 vCPUs (AMD EPYC, Intel Xeon).", "rev-vdW-DF2 relaxation of a slab in our DFT code (144 atoms): 56 s on 16 vCPUs (AMD EPYC).", "rev-vdW-DF2 single point on a slab in our DFT code, with a search for lower electronic states, 3 runs (144 to 157 atoms): 54 to 486 s each on 16 vCPUs (AMD EPYC).", "r²SCAN+rVV10 single point on a slab in our DFT code, with a search for lower electronic states, 2 runs (144 to 157 atoms): 441 to 530 s each on 16 vCPUs (Intel Xeon).", "optB88-vdW single point on a slab in our DFT code, with a search for lower electronic states, 2 runs (144 to 157 atoms): 44 to 151 s each on 16 vCPUs (AMD EPYC, Intel Xeon).", "RPBE single point on a slab in our DFT code, with a search for lower electronic states, 2 runs (144 to 157 atoms): 43 to 52 s each on 16 vCPUs (AMD EPYC).", "searches for saddles and their ends with a learned potential, and not DFT (157 atoms): 38 s on one shared H100.", "rev-vdW-DF2 force constants of an adsorbate by finite differences in our DFT code, 3 runs (157 atoms): 718 to 1,336 s each on 16 vCPUs (AMD EPYC, Intel Xeon)."]}